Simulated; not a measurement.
{"material": "amorphous Ge₂₄Se₄₀Te₃₆", "family": "selector and phase-change alloys", "design": {"base": "Ge", "second": "Te", "second_percent": 36, "third": "Se", "third_percent": 40, "fourth": null, "fourth_percent": 0}, "nominal_atomic_percent": {"Ge": 24.0, "Se": 40.0, "Te": 36.0}, "method": "One cell of this glass, which learned potentials quenched from the melt and DFT then relaxed. One cell's values scatter about the glass's. The melts were cooled under a load, which was chosen to bring six trial glasses near their measured densities. So fast a quench leaves more disorder than a real glass has, and the composition may really crystallise or unmix. VASP then calculated the cells in r²SCAN+rVV10 at one k-point, without spin. A cell counts as relaxed if no force is over 0.15 eV/Å. A learned potential proposes how the ions follow a strain or a field, and directions in which it slides are pinned. That can leave one cell's modulus a fifth too high. The moduli are Voigt's averages, an upper bound. Neighbours are counted within 0.4 Å of the sum of their covalent radii but not across four-membered rings, and their means are over the atoms. The mean bond length averages each kind of bond's median. The formation energy is from the elements' crystals and molecules, whose runs had their own cutoff and k-meshes, with no correction. The electrons' responses are plain r²SCAN's. The spectrum is of independent electrons on a finer mesh, with the empty bands raised by HSE06's shift. Tauc's line is fitted where α is 100,000 to 400,000 per cm. The index is at 1550 nm, from that spectrum alone. The index leaves out the defects' absorption, below the Tauc gap or under 0.25 eV in r²SCAN. A nearly gapless cell's index can be a fifth from the others'.", "check_against_measurements": {"summary": "Against measurements on chalcogenide films and glasses, this method's mean error, and its root-mean-square error in a change, were: density 3% low and 4% (32 cases, and 1 with no value); Young's modulus 14% low and 20% (32 cases); index 7% high and 11% (18 cases); dielectric constant κ 4% high and 24% (8 cases, and 2 with no value); Tauc gap 22% low and 29% (27 cases). Over amorphous materials of all sorts, they were 1% high and 2% for 50 bond lengths, and 1% high and 13% for 53 coordination numbers. Between like materials the Tauc gap did no better than predicting no change. There were too few cases to judge dielectric constant κ. No formation energy or thermal conductivity was compared.", "properties": {"density": {"bar": "met", "least_change_taken_as_resolved": "10%"}, "Young's modulus": {"bar": "missed, with an error in a change of 20%, against a bar of 13% and 44% for predicting no change", "least_change_taken_as_resolved": "22%"}, "refractive index": {"bar": "missed, with an error in a change of 11%, against a bar of 3.5% and 22% for predicting no change", "least_change_taken_as_resolved": "13%"}, "mean bond length": {"bar": "missed, with an error in a change of 2.7% among films, against a bar of 2% and 22% for predicting no change", "least_change_taken_as_resolved": "4%"}, "mean coordination number": {"bar": "missed, with an error in a change of 13% (15% among films), against a bar of 10% and 69% for predicting no change", "least_change_taken_as_resolved": "17%"}}, "failed": {"Tauc gap, between like materials": "an error in a change of 29%, against a bar of 9% and 24% for predicting no change"}}, "atoms_in_the_cell": {"Ge": 24, "Se": 40, "Te": 36}, "density_g_per_cm3": 4.714, "youngs_modulus_gpa": 15.208, "mean_coordination": 2.5, "mean_bond_length_angstrom": 2.505, "formation_energy_ev_per_atom": -0.081, "bulk_modulus_gpa": 13.49, "shear_modulus_gpa": 5.795, "failures": [], "structure_from_the_learned_potential": {"cubic_cell_side_angstrom": 14.959, "positions_angstrom": {"Ge": [[3.194, 4.606, 12.06], [8.651, 0.69, 2.269], [13.59, 11.278, 10.709], [7.875, 11.142, 13.591], [1.882, 12.113, 1.797], [2.886, 1.747, 14.456], [7.754, 9.127, 3.504], [13.179, 10.475, 4.972], [2.303, 7.934, 13.925], [6.492, 10.843, 5.709], [7.521, 13.993, 11.36], [3.199, 10.55, 7.906], [10.787, 12.721, 12.544], [0.295, 2.377, 12.143], [1.039, 10.745, 13.56], [3.379, 14.694, 2.694], [7.933, 8.077, 13.915], [0.427, 9.14, 3.367], [11.021, 7.858, 3.489], [5.573, 13.085, 8.231], [6.826, 4.899, 12.696], [12.301, 0.102, 10.483], [10.688, 5.633, 12.63], [6.665, 1.42, 14.022]], "Se": [[1.862, 3.318, 10.591], [6.57, 11.213, 3.372], [11.825, 8.598, 5.603], [12.386, 7.002, 11.686], [6.61, 7.338, 2.478], [8.301, 1.059, 12.329], [7.85, 8.919, 5.897], [4.107, 10.614, 5.695], [1.3, 13.806, 3.457], [2.677, 6.891, 11.797], [11.999, 14.74, 12.786], [5.295, 3.976, 11.154], [2.591, 4.133, 14.293], [7.485, 12.584, 6.959], [12.256, 10.85, 12.6], [4.556, 0.877, 13.048], [6.858, 14.87, 0.882], [11.685, 3.489, 12.856], [9.481, 6.09, 3.83], [0.419, 9.786, 5.677], [0.011, 8.661, 13.98], [0.273, 12.443, 0.023], [9.834, 9.628, 2.479], [9.407, 12.753, 10.575], [14.752, 6.846, 3.274], [3.325, 10.11, 13.638], [3.175, 1.952, 1.822], [3.964, 13.1, 1.067], [5.932, 6.943, 13.412], [13.665, 10.625, 2.642], [1.028, 0.588, 13.54], [8.687, 9.452, 12.129], [14.197, 1.486, 10.242], [4.877, 11.177, 9.449], [7.05, 3.626, 14.739], [0.945, 11.408, 11.28], [6.214, 14.923, 9.568], [12.775, 13.025, 9.319], [9.613, 12.472, 14.555], [6.93, 9.77, 0.302]], "Te": [[5.254, 0.277, 4.507], [7.466, 5.433, 6.939], [14.039, 4.189, 13.602], [14.424, 2.954, 2.115], [0.052, 2.373, 4.76], [10.755, 1.225, 0.854], [8.775, 5.127, 10.981], [3.643, 6.424, 7.255], [14.21, 5.977, 6.676], [4.755, 7.058, 4.456], [8.36, 1.437, 6.033], [5.918, 12.561, 12.753], [9.744, 6.472, 14.943], [2.234, 8.301, 8.692], [11.986, 14.135, 3.523], [1.6, 4.638, 5.726], [13.519, 9.327, 8.94], [12.779, 7.042, 1.701], [10.538, 1.377, 9.015], [2.81, 1.133, 7.986], [10.989, 4.444, 5.122], [10.129, 5.448, 7.596], [11.756, 3.636, 1.898], [12.45, 12.806, 5.899], [13.554, 4.2, 8.56], [2.772, 9.497, 2.287], [11.185, 8.258, 9.784], [3.68, 13.959, 6.411], [6.868, 2.911, 7.815], [7.624, 2.699, 3.636], [2.997, 6.84, 1.188], [12.502, 2.014, 7.093], [4.669, 4.345, 4.606], [9.275, 13.479, 3.553], [1.119, 12.226, 7.9], [2.108, 14.037, 9.747]]}}, "structure_relaxed_by_dft": {"cubic_cell_side_angstrom": 14.955, "positions_angstrom": {"Ge": [[3.063, 4.66, 12.092], [8.707, 0.807, 2.317], [13.626, 11.24, 10.734], [7.876, 11.184, 13.553], [1.833, 12.007, 2.034], [2.84, 1.712, 14.395], [7.887, 9.249, 3.424], [13.229, 10.3, 4.942], [2.345, 7.925, 14.118], [6.57, 11.005, 5.624], [7.526, 14.093, 11.369], [3.349, 10.584, 7.926], [10.796, 12.733, 12.537], [0.211, 2.396, 12.044], [1.043, 10.768, 13.732], [3.297, 14.678, 2.76], [7.917, 8.106, 13.811], [0.48, 8.914, 3.336], [11.003, 7.716, 3.469], [5.621, 13.223, 8.228], [6.744, 4.906, 12.647], [12.312, 0.056, 10.426], [10.629, 5.563, 12.503], [6.658, 1.436, 14.069]], "Se": [[1.709, 3.511, 10.527], [6.623, 11.278, 3.264], [11.823, 8.429, 5.576], [12.425, 6.779, 11.531], [6.764, 7.404, 2.503], [8.314, 1.142, 12.374], [8.03, 9.156, 5.83], [4.199, 10.649, 5.683], [1.253, 13.823, 3.625], [2.573, 6.961, 11.933], [12.05, 14.735, 12.749], [5.141, 4.01, 11.153], [2.433, 4.081, 14.291], [7.516, 12.744, 6.909], [12.206, 10.817, 12.574], [4.567, 0.879, 13.041], [6.906, 14.903, 0.937], [11.519, 3.395, 12.908], [9.461, 5.92, 3.746], [0.46, 9.548, 5.655], [0.063, 8.67, 14.275], [0.314, 12.501, 0.153], [9.992, 9.589, 2.397], [9.402, 12.83, 10.573], [14.787, 6.612, 3.142], [3.343, 10.105, 13.785], [3.025, 1.903, 1.78], [3.923, 13.035, 1.217], [5.901, 6.999, 13.301], [13.705, 10.408, 2.604], [1.048, 0.562, 13.339], [8.662, 9.524, 12.04], [14.139, 1.527, 10.11], [4.991, 11.291, 9.469], [6.899, 3.687, 14.737], [0.982, 11.288, 11.405], [6.324, 0.12, 9.535], [12.806, 12.962, 9.314], [9.608, 12.5, 14.549], [6.935, 9.779, 0.256]], "Te": [[5.143, 0.453, 4.537], [7.513, 5.916, 7.111], [13.88, 4.006, 13.687], [14.498, 2.805, 2.088], [0.165, 2.289, 4.736], [10.941, 1.087, 0.995], [8.664, 5.088, 10.886], [3.697, 6.342, 7.304], [14.147, 5.969, 6.614], [5.124, 7.004, 4.691], [7.953, 1.853, 6.12], [5.924, 12.65, 12.771], [9.717, 6.488, 14.803], [2.449, 8.316, 8.727], [12.11, 14.079, 3.499], [1.484, 4.586, 5.798], [13.578, 9.269, 8.977], [12.754, 6.908, 1.668], [10.507, 1.206, 8.889], [2.718, 1.096, 8.087], [10.985, 4.227, 4.956], [10.159, 5.287, 7.526], [11.851, 3.641, 1.897], [12.583, 12.649, 5.84], [13.319, 4.254, 8.518], [2.886, 9.338, 2.429], [11.231, 8.172, 9.713], [3.644, 13.988, 6.467], [6.266, 3.465, 7.529], [7.393, 2.817, 3.534], [3.22, 6.753, 1.303], [12.47, 1.936, 7.06], [4.577, 4.448, 4.1], [9.359, 13.656, 3.714], [1.193, 12.147, 8.006], [2.047, 13.977, 9.876]]}}, "run_times": ["melt and quench on a learned NEP in LAMMPS, and an anneal on PET-MAD-S 1.6, 6 runs (100 atoms): 636 to 669 s each on 4 vCPUs (Intel Xeon).", "r²SCAN+rVV10 relaxation in VASP, 6 runs (100 atoms): 751 to 2,996 s each on 16 vCPUs (AMD EPYC).", "r²SCAN response to a field in VASP, with no result: 7,759 s on 16 vCPUs (AMD EPYC).", "r²SCAN+rVV10 elastic constants in VASP, 6 runs (100 atoms): 822 to 1,552 s each on 16 vCPUs (AMD EPYC, Intel Xeon).", "HSE06 levels in VASP, 4 runs (100 atoms): 245 to 298 s each on 16 vCPUs (AMD EPYC).", "r²SCAN optical spectrum in VASP, 4 runs (100 atoms): 511 to 913 s each on 16 vCPUs (AMD EPYC, Intel Xeon).", "r²SCAN response to a field in VASP, 3 runs (100 atoms): 1,393 to 4,172 s each on 16 vCPUs (AMD EPYC, Intel Xeon).", "r²SCAN+rVV10 force constants in VASP, 3 runs (100 atoms): 620 to 1,204 s each on 16 vCPUs (AMD EPYC, Intel Xeon)."]}